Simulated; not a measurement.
{"formula": "AuTe2I", "space_group": "Pmma", "property": "Bader charges", "method": {"name": "r²SCAN+rVV10, with Bader's analysis of the density", "program": "our DFT code", "known_error": "In our tests on over 100 crystals, our DFT code's and VASP's mean charges of an element differed by 0.01 e in the median, and by about 0.3 e at most, in perchlorates, where our DFT code's match a calculation with all the electrons."}, "notes": ["A Bader charge is not an oxidation state: in a salt it's usually smaller, and in an alloy it also counts how the atoms share the space.", "Our own script averages the atoms' charges, and gives any maximum of the density on a bond between two like atoms of a non-metal or metalloid to those atoms.", "Electrons between the atoms, as in an electride, count as an atom's unless the density has a maximum there.", "The values leave out spin–orbit coupling."], "values": {"mean_charges_e": {"Au": -0.22, "Te": 0.33, "I": -0.45}, "mean_basin_volumes_Å3": {"Au": 23.4, "Te": 29.7, "I": 41.1}}, "structure": {"cell": {"a": 12.763, "b": 4.075, "c": 4.764}, "sites": [["Au", "2a", 0, 0, 0], ["Te", "4j", 0.0811, 0.5, 0.3036], ["I", "2e", 0.25, 0, 0.7709]], "relaxed_in": "r²SCAN+rVV10", "starting_structure": "a measured one from the Crystallography Open Database"}, "ground_state": {"method": "r²SCAN+rVV10", "program": "our DFT code", "energy_above_hull_meV_per_atom": 0, "magnetic_order": "none"}, "notes_on_the_results": {"notes": ["The remaining notes are on the crystal's structure and ground state.", "Spin–orbit coupling takes the ground state's density of states at the Fermi level from 0.08 to 0.11 per eV per atom."]}, "run_times": {"this_property": ["Our DFT code, r²SCAN+rVV10 single point with Bader charges (8 atoms, 378 k-points): 13 s on 16 vCPUs (AMD EPYC)."]}}